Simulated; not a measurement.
{"formula": "FeGeF6", "space_group": "P-1", "property": "band gap and magnetic moments under pressure", "method": {"name": "r²SCAN+U (U = 2.5 eV on Fe), from cells of slightly less and more volume with the shape and atoms relaxed, at 0 K", "program": "dft", "known_error": "In our tests of r²SCAN on nine mostly stiff crystals without moments, the gap's dE/d ln V was on average 1.0 eV from the measured one and its dE/dP 7 meV per GPa, though a soft crystal's error per GPa can be many times that, and those tests say nothing of a magnet's slopes."}, "notes": ["The remaining notes are on the crystal's structure and ground state.", "In our tests on five chlorides and bromides, the gap in r²SCAN with a U was up to 1.5 eV too narrow. We have tested no fluoride, whose gap may be several eV too narrow.", "r²SCAN+U can choose the wrong magnetic order, or give one to a crystal that really has none.", "With a U, an order of the d orbitals can distort a crystal far more than it really does."], "caution": "Some of these results are doubtful; see the notes after them.", "structure": {"cell": {"a": 4.933, "b": 5.004, "c": 5.334, "alpha": 63.06, "beta": 62.73, "gamma": 60.84}, "sites": [["Fe", "1a", 0, 0, 0], ["Ge", "1h", 0.5, 0.5, 0.5], ["F", "2i", 0.1412, 0.3972, 0.7351], ["F", "2i", 0.2658, 0.8509, 0.2712], ["F", "2i", 0.4033, 0.7312, 0.7262]], "relaxed_in": "r²SCAN+U (U = 2.5 eV on Fe)", "starting_structure": "a calculated one, made by putting other elements into a structure from the Materials Project or the Crystallography Open Database and relaxing it with the learned potential PET-OMat"}, "values": {"gap_slope_with_pressure_meV_per_GPa": null, "gap_slope_with_log_volume_eV": null, "least_direct_gap_slope_with_log_volume_eV": null, "log_moment_slope_with_log_volume": null, "hydrostatic_bulk_modulus_GPa": null}, "ground_state": {"method": "r²SCAN+U", "program": "dft", "energy_above_hull_meV_per_atom": 0, "band_gap_eV": 2.88, "magnetic_order": "antiferromagnetic"}, "notes_on_the_results": {"notes": ["Under pressure the cell's shape doesn't follow smoothly, so the numbers that follow may be far off, and don't count as results. With 2% less and more volume (steps of 0.02 in ln V), and the shape and atoms relaxed, in the same magnetic order, the pressure changes by +1.07 and −0.93 GPa, which is a bulk modulus of 50.0 GPa. Each 1% of volume changes a by 0.58%, b by 0.93% and c by 0.06%, and the angles too. The r²SCAN+U gap changes by +22 meV when squeezed and by +8 meV when stretched. Those make no single slope. The squeezed side alone gives a dE/d ln V of −1.08 eV and the stretched side 0.41, and neither counts as a result. The least direct gap changes by +22 meV when squeezed and by +8 meV when stretched. Those make no single slope. The squeezed side alone gives a dE/d ln V of −1.08 eV and the stretched side 0.41, and neither counts as a result. The integral of the spin density's size, which is 0.50 μB per atom, changes by +0.03% when squeezed and by −0.01% when stretched, so d ln m/d ln V is −0.01.", "The remaining notes are on the crystal's structure and ground state.", "The crystal's relaxation began in space group R-3 with 8 atoms in the primitive cell, and didn't keep that symmetry."]}, "run_times": {"this_property": ["r²SCAN+U relaxation in a fixed cell, 11 runs (16 atoms, 200 k-points, spin-polarised): from 41 s (2 steps) to 1.8 min (5 steps) on 16 vCPUs (AMD EPYC), summing to 15 min.", "r²SCAN+U single point with band energies, 3 runs (16 atoms, 200 k-points, bands at 72 k-points, spin-polarised): 30 to 49 s each on 16 vCPUs (AMD EPYC), summing to 1.9 min.", "Together these used 4.5 vCPU-hours."]}}